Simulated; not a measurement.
{"formula": "MnIn2SeS3", "space_group": "P1", "property": "electric field gradients and quadrupole couplings", "method": {"name": "r²SCAN+rVV10", "program": "dft", "known_error": "In our tests on 74 crystals, none a known magnet or with a U, 83 quadrupole couplings lay typically 10% from the measured ones, but small ones can be far off, and in four salts with nearly degenerate d orbitals Fe's Mössbauer splittings were mostly 1.6 to 3 times too large."}, "notes": ["The gradients are for atoms at rest. Vzz is the tensor's principal value of largest size. A coupling is the size of eQVzz/h, for the isotope's tabulated quadrupole moment Q (Stone, IAEA, INDC(NDS)-0833, 2021). A site's number counts its element's sites in the structure's order.", "Spin–orbit coupling is left out, which can move the gradients at and beside In. In our tests it moved some heavy elements' by next to nothing, and Bi's in Bi₂Se₃ by over half.", "The gradients are those of the magnetic state, whose order, uneven filling of the orbitals or slight distortion can give a site a gradient or an asymmetry that the structure's symmetry forbids. Where it makes a site's atoms differ, the largest is given. An NQR line leaves out the hyperfine field of that order, which would split it.", "The remaining notes are on the crystal's structure and ground state.", "Without a U, the gap in r²SCAN+rVV10 of a compound with moments on an open d shell can be several times too narrow.", "r²SCAN+rVV10 can choose the wrong magnetic order, or give one to a crystal that really has none."], "structure": {"cell": {"a": 5.595, "b": 5.634, "c": 6.836, "alpha": 113.71, "beta": 113.7, "gamma": 90.39}, "sites": [["Mn", "1a", 0, 0, 0], ["In", "1a", 0.2358, 0.7473, 0.4897], ["In", "1a", 0.4888, 0.5038, 0.9924], ["Se", "1a", 0.6385, 0.1366, 0.7183], ["S", "1a", 0.0934, 0.6168, 0.7373], ["S", "1a", 0.3769, 0.3648, 0.2511], ["S", "1a", 0.8595, 0.8963, 0.2511]], "relaxed_in": "r²SCAN+rVV10", "starting_structure": "a calculated one from the Open Quantum Materials Database"}, "values": {"sites": {"Mn": {"Vzz_1e21_V_per_m2": 1.27, "asymmetry": 0.27, "isotope": "55Mn", "quadrupole_coupling_size_MHz": 10.1, "highest_NQR_line_MHz": 3.0}, "In1": {"Vzz_1e21_V_per_m2": -0.82, "asymmetry": 0.44, "Vzz_axis": "at 13° to its shortest bond (to S)", "isotope": "115In", "quadrupole_coupling_size_MHz": 15.4, "highest_NQR_line_MHz": 2.52}, "In2": {"Vzz_1e21_V_per_m2": -0.85, "asymmetry": 0.61, "Vzz_axis": "at 36° to its shortest bond (to S)", "isotope": "115In", "quadrupole_coupling_size_MHz": 15.9, "highest_NQR_line_MHz": 2.57}, "Se": {"Vzz_1e21_V_per_m2": -19.5, "asymmetry": 0.46}, "S1": {"Vzz_1e21_V_per_m2": -8.94, "asymmetry": 0.6, "isotope": "33S", "quadrupole_coupling_size_MHz": 15.0, "highest_NQR_line_MHz": 7.95}, "S2": {"Vzz_1e21_V_per_m2": -9.2, "asymmetry": 0.58, "isotope": "33S", "quadrupole_coupling_size_MHz": 15.4, "highest_NQR_line_MHz": 8.14}, "S3": {"Vzz_1e21_V_per_m2": -8.84, "asymmetry": 0.57, "isotope": "33S", "quadrupole_coupling_size_MHz": 14.8, "highest_NQR_line_MHz": 7.81}}}, "ground_state": {"method": "r²SCAN+rVV10", "program": "dft", "energy_above_hull_meV_per_atom": 48, "magnetic_order": "antiferromagnetic"}, "notes_on_the_results": {"notes": ["By Löwdin's projections, In1's p orbital along the axis of Vzz holds 0.52 electrons, and the two across it 0.52 each on average; In2's p orbital along the axis of Vzz holds 0.53 electrons, and the two across it 0.52 each on average. These counts move charge from anions to cations, so they compare only between sites with like neighbours, and to about 0.03 electron. In our tests an imbalance of under 0.2 electron followed the gradient poorly."]}, "run_times": {"this_property": ["r²SCAN+rVV10 single point with electric field gradients (14 atoms, 144 k-points, spin-polarised): 53 s on 16 vCPUs (AMD EPYC).", "r²SCAN+rVV10 single point (14 atoms, 144 k-points, spin-polarised): 56 s on 16 vCPUs (AMD EPYC).", "Together these used 29 vCPU-minutes."]}}